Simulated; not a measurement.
{"formula": "BaIn2Te2Se2", "space_group": "Cccm", "property": "refractive index and optical absorption", "method": {"name": "r²SCAN+rVV10 by independent particles, moved to HSE06's gap, without excitons, local fields, phonons or spin–orbit coupling", "program": "dft", "known_error": "In our tests on 54 crystals with direct gaps over 1.2 eV, it missed the refractive index measured below the gap by 3% on average, while Abbe numbers were about a quarter too high, and absorption near the edge was often only half the measured."}, "notes": ["If p, d or f levels of Te form a band edge, spin–orbit coupling mixes them, which can brighten a weak or forbidden transition, though not one that parity forbids, and can shrink the spread between polarisations.", "The onsets share the error of HSE06's gap. In our tests on 150 semiconductors to which it gave 1 to 4 eV, HSE06 missed the measured gap by 0.3 eV on average, and was up to about 1 eV too narrow in ionic ones.", "Coordinates of k are in the reciprocal axes of the conventional cell.", "The remaining notes are on the crystal's structure and ground state.", "The gap in r²SCAN+rVV10 is typically 20 to 30% too narrow, by our tests.", "With spin–orbit coupling a gap in r²SCAN+rVV10 is usually too narrow, so it needn't be nearer the real one than the gap without."], "caution": "Some of these results are doubtful; see the notes after them.", "values": {"refractive_index_at_long_wavelengths": 2.57, "electronic_permittivity": 6.62, "refractive_index_at_589_nm": 2.84, "refractive_index_at_589_nm_by_polarisation": {"along a": 3.02, "along b": 2.58, "along c": 2.9}, "birefringence_at_long_wavelengths": 0.322, "birefringence_at_589_nm": 0.446, "abbe_number": null, "onset_of_direct_absorption_at_1_per_μm_eV": 2.76, "onset_above_band_gap_eV": 0.46, "onset_of_direct_absorption_at_10_per_μm_eV": 2.96, "direct_absorption_at_589_nm_per_μm": 0, "efficiency_of_an_ideal_solar_cell_0.5_μm_thick_by_direct_absorption_percent": 7.2}, "structure": {"cell": {"a": 7.017, "b": 11.779, "c": 11.765}, "sites": [["Ba", "4a", 0, 0, 0.25], ["In", "8l", 0.009, 0.2682, 0], ["Te", "8k", 0.25, 0.25, 0.3194], ["Se", "8l", 0.2217, 0.081, 0]], "relaxed_in": "r²SCAN+rVV10", "starting_structure": "a calculated one, made by putting other elements into a structure from the Materials Project or the Crystallography Open Database and relaxing it with the learned potential PET-OMat"}, "ground_state": {"method": "r²SCAN+rVV10", "program": "dft", "energy_above_hull_meV_per_atom": 17, "magnetic_order": "none"}, "notes_on_the_results": {"notes": ["Every transition is moved up by 0.51 eV, which makes the least direct gap 2.45 eV, as in HSE06. The band gap in HSE06 is 2.31 eV, and without phonons nothing is absorbed between the two.", "The transition across r²SCAN+rVV10's least direct gap, at the zone-boundary point k = (0, 1, 0), is forbidden or nearly so: its Kane energy 2|p|²/m is under 0.01 eV. The first transition at that point whose mean Kane energy is 1 eV or more lies 0.69 eV higher.", "Direct absorption that is under 1 per μm, but can still matter in a thick piece, begins at the least direct gap of 2.45 eV.", "Some polarisation reaches 1 per μm at 2.69 eV, and at 2.94 eV all of them do, a spread of 0.25 eV. By axis, it is first reached at 2.93 eV along a, 2.94 eV along b and 2.69 eV along c.", "Up to 9 eV, the mean ε₂, smoothed, has peaks of 9.3 at 4.0 eV and 11 at 5.8 eV.", "The mean index rises by 0.3027 from 656 to 486 nm, for an Abbe number of 6.1, which doesn't count, since the crystal absorbs at or near those wavelengths.", "Sunlight (AM1.5G) offers 8.8 mA/cm² above the band gap of 2.31 eV, of which a film 500 nm thick on a mirror, with no reflection at its front, absorbs 4.0 by direct transitions. With only the radiative loss of a perfect absorber with that gap, a film's efficiency would be 7.2%.", "Spin–orbit coupling, which is left out, narrows the least direct gap by 0.08 eV, and may move the onsets by as much."]}, "run_times": {"this_property": ["HSE06 single point with band energies (14 atoms, 24 k-points, bands at 4 k-points): 61 s on 16 vCPUs (AMD EPYC).", "r²SCAN+rVV10 single point with independent-particle optics, 2 runs (14 atoms, 32 k-points): 52 s (1 k-point for the optics, 39 empty bands) and 8.3 min (93 empty bands) on 4 vCPUs (AMD EPYC).", "Together these used 53 vCPU-minutes."]}}